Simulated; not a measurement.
{"formula": "BaY2Zn3", "space_group": "P4/mmm", "property": "electric field gradients and quadrupole couplings", "method": {"name": "r²SCAN", "program": "dft", "known_error": "In our tests on 74 crystals, 83 quadrupole couplings of various elements lay typically 10% from the measured ones, and within 25% four times in five, though small ones can be far off."}, "caution": "Some of these results are doubtful; see the notes after them.", "values": {"sites": null}, "structure": {"cell": {"a": 3.701, "c": 11.236}, "sites": [["Ba", "1a", 0, 0, 0], ["Y", "2g", 0, 0, 0.3463], ["Zn", "1d", 0.5, 0.5, 0.5], ["Zn", "2h", 0.5, 0.5, 0.2118]], "relaxed_in": "r²SCAN", "starting_structure": "a guess, made by putting other elements into a known structure and scaling its cell"}, "ground_state": {"method": "r²SCAN", "program": "dft", "energy_above_hull_meV_per_atom": 68, "magnetic_order": "none"}, "notes_on_the_results": {"notes": ["The gradients are for atoms at rest. Vzz is the tensor's principal value of largest size, in 10²¹ V/m², and η its asymmetry. C_Q is the size of eQVzz/h, for ⁶⁷Zn, which has spin 5/2 and Q = +122 mb (Stone, IAEA, INDC(NDS)-0833, 2021). A site's number counts its element's sites in the structure's order. None is given as a value, since a gradient at Zn didn't settle.", "At Zn1, Vzz = −0.67 along c (towards a neighbouring Zn) and η = 0, so ⁶⁷Zn has C_Q = 1.98 MHz and its highest NQR line at 0.594 MHz.", "The gradient at Zn2 didn't settle, since its Vzz of about −0.01 changes by 0.05 on a coarser mesh of k-points.", "Vzz at other sites: Ba −13.6, Y +4.37.", "At another element's site that isn't called unsure, a coarser mesh of k-points may change the gradient by up to a quarter, or by 0.04 × 10²¹ V/m² where it is small.", "The remaining notes are on the crystal's structure and ground state.", "The crystal's relaxation moved far from the starting structure."]}, "run_times": {"this_property": ["r²SCAN single point with electric field gradients (6 atoms, 2,420 k-points): 12 s on 16 vCPUs (AMD EPYC).", "r²SCAN single point with electric field gradients (6 atoms, 1,152 k-points): 23 s on 4 vCPUs (AMD EPYC).", "Together these used 4.7 vCPU-minutes."]}}